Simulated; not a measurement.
{"material": "amorphous In₆₆Sn₂₃Al₁₁ oxide", "nominal_atomic_percent": {"Al": 4.21, "In": 25.24, "O": 61.76, "Sn": 8.8}, "how_its_cells_were_made": "The learned potential PET-MAD-S 1.6 cooled 6 melts of about 102 atoms (starting temperature 3400 to 4200 K) at 74 to 93 K/ps, with its pressure corrected to DFT's, to 45% of their starting temperature, and then to 300 K in a few ps. VASP, in r²SCAN+rVV10 without spin, then relaxed each glass's atoms and volume at 0 K. Springs kept the hot anions from pairing. So fast a quench leaves more disorder than a real glass has, and the composition may really crystallise or unmix.", "cell": "Number 6 of 6. One cell's values scatter about the glass's.", "atoms_in_the_cell": {"Al": 5, "In": 25, "O": 63, "Sn": 9}, "structure": {"method": "A learned potential's quench, last relaxed in r²SCAN+rVV10 by our DFT code.", "cubic_cell_side_angstrom": 10.939, "positions_angstrom": {"Al": [[7.48, 4.01, 8.27], [3.2, 1.39, 3.54], [8.01, 0.11, 1.32], [2.69, 4.21, 7.59], [8.56, 8.95, 10.01]], "In": [[10.93, 2.84, 9.19], [2.83, 10.22, 1.38], [1.01, 9.8, 4.06], [10.6, 6.91, 9.08], [7.32, 2.77, 0.01], [7.87, 6.15, 0.92], [2.74, 7.9, 10.27], [10.12, 4.64, 6.39], [0.81, 1.69, 6.23], [5.89, 7.54, 8.63], [10.89, 9.03, 1.05], [4.59, 5.12, 10.32], [10.39, 6.65, 3.88], [1.36, 3.94, 3.51], [10.91, 1.7, 1.48], [3.77, 10.94, 7.43], [7.53, 6.48, 5.92], [8.44, 3.87, 3.2], [5.57, 8.14, 1.14], [0.74, 10.28, 8.71], [9.53, 8.95, 6.67], [8.54, 1.43, 7.65], [3.06, 2.28, 10.7], [5.05, 3.95, 2.64], [6.65, 10.06, 6.74]], "O": [[9.7, 8.11, 2.51], [0.61, 10.81, 2.15], [4.37, 3.6, 0.75], [3.33, 9.03, 6.27], [1.31, 7.73, 4.56], [4.22, 8.91, 2.59], [8.76, 5.33, 4.65], [3.07, 1.28, 1.76], [8.5, 10.84, 6.07], [5.87, 4.51, 4.6], [7.56, 8.17, 7.36], [9.71, 2.53, 6.1], [10.15, 2.63, 3.33], [8.97, 7.26, 10.42], [10.7, 6.75, 7.0], [3.03, 3.96, 9.29], [1.14, 3.55, 1.44], [6.93, 2.84, 7.07], [6.81, 8.95, 10.09], [9.52, 5.16, 1.73], [10.9, 0.37, 4.89], [3.0, 10.67, 4.13], [1.51, 9.73, 10.62], [1.73, 8.6, 2.22], [1.05, 5.98, 2.52], [0.75, 7.11, 0.01], [6.59, 0.86, 0.36], [4.02, 3.64, 6.46], [1.98, 0.74, 7.65], [9.16, 10.05, 0.3], [1.0, 3.56, 7.38], [4.07, 7.17, 4.42], [2.67, 5.84, 6.72], [6.96, 7.12, 2.56], [2.01, 2.26, 4.49], [5.1, 9.54, 8.17], [1.57, 8.1, 8.54], [8.84, 1.76, 1.08], [4.73, 2.19, 3.77], [8.71, 2.99, 9.16], [6.99, 4.14, 1.7], [3.33, 4.94, 3.56], [4.19, 0.98, 9.43], [8.41, 5.27, 7.49], [7.2, 0.18, 8.55], [6.16, 6.54, 10.76], [0.47, 5.09, 4.9], [8.84, 7.98, 4.94], [3.64, 6.7, 1.01], [6.88, 9.69, 1.8], [0.58, 9.42, 6.48], [4.27, 9.44, 10.9], [6.34, 9.18, 4.79], [6.37, 4.1, 9.61], [9.85, 9.08, 8.77], [7.45, 2.27, 4.29], [8.65, 10.77, 3.09], [5.66, 6.3, 6.76], [10.83, 4.84, 9.82], [1.03, 1.68, 10.52], [10.48, 1.01, 8.21], [5.23, 0.65, 6.07], [4.04, 6.75, 9.12]], "Sn": [[1.71, 7.68, 6.58], [4.29, 5.47, 5.5], [5.69, 10.67, 9.88], [4.37, 9.19, 4.55], [0.34, 5.28, 0.77], [7.89, 8.82, 3.3], [9.14, 1.19, 4.49], [5.74, 2.57, 5.5], [2.79, 6.98, 2.82]]}}, "density": {"method": "The volume that VASP's r²SCAN+rVV10 gave after the learned potential's quench.", "known_error": "It was 4% from the measured density (root mean square) in 45 oxide glasses and dense films.", "g_per_cm3": 6.45}, "thermal_conductivity": {"method": "Calculated by the harmonic theory of Allen and Feldman, in r²SCAN+rVV10 without spin, by our plane-wave PAW DFT code. That relaxed the cell's atoms again at its volume, to 0.003 eV/Å, and found its force constants by perturbation theory, at 500 eV and Γ. They were interpolated to 4×4×4 wavevectors, with the long-ranged forces of the Born charges. A mode's diffusivity sums its couplings to the others by the heat flux, and we gave that sum's delta function a Gaussian's standard deviation of 1.1 meV, which is four spacings of the lower half of the modes. The modes have Bose–Einstein statistics, and the structure is frozen at every temperature. Anharmonicity, the long free paths of sound waves, any electrons' heat and a film's interfaces are left out.", "known_error": "It usually reads low, and it failed its check on films. For about 55 bulk oxide glasses at room temperature, it gave a median 0.8 of the measured value, and 0.65 to 1.1 for eight in ten. About a quarter of those were measured as diffusivities, which we multiplied by our own heat capacities. For 19 oxide and nitride films the median was 0.8 too, but that range was 0.5 to 1.6, and it predicted the changes between one laboratory's films no better than assuming none. In–Zn and In–Ga–Zn oxides read 0.45 to 0.75, and no oxide of Hf or Zr could be checked. Other temperatures are nearly unchecked, and the cold values can be much lower still, as Si₃N₄'s was at 100 K.", "at_300_k_w_per_m_k": 0.806, "along_x_y_and_z_at_300_k_w_per_m_k": [0.803, 0.802, 0.813], "by_temperature_w_per_m_k": {"100 K": 0.444, "150 K": 0.588, "200 K": 0.688, "250 K": 0.758, "300 K": 0.806, "400 K": 0.865, "500 K": 0.897, "600 K": 0.916}}, "dielectric_response": {"method": "Perturbation theory in r²SCAN+rVV10 by our DFT code, on a shifted 2×2×2 mesh, with the ions' part from the harmonic modes at Γ. One soft mode can dominate that part in a cell.", "known_error": "These weren't themselves checked against measurements. In 356 oxide cells both constants were a median 2% above those of a method in VASP, whose static constant erred by about 25% against measured oxides. That one was 1.6 to 1.8 times too high for five of nine films with much La or Zr, and only 0.4 to 0.6 of the four highest measured constants, those of Nb₂O₅, SrTa₂O₆, LaLuO₃ and a bismuth borate.", "electronic_dielectric_constant": 4.19, "static_dielectric_constant": 17.9, "mean_born_charges_e": {"Al": 2.82, "In": 3.27, "O": -2.1, "Sn": 4.04}}, "run_times": ["r²SCAN+rVV10 relaxation, perturbation theory with a field and Allen–Feldman sums in our DFT code (102 atoms): 667 s on 16 vCPUs (AMD EPYC)."]}